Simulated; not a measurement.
{"formula": "Fe2(O2)F5", "space_group": "Imma", "property": "orbital make-up of the electronic states", "method": {"name": "r²SCAN+U (U = 2.5 eV on Fe), with Löwdin's projections of the states", "program": "our DFT code", "known_error": "In our tests on eleven compounds of Cr to Ni, VASP's U, which acts on other orbitals than our DFT code's, gave the d states 1 to 9 points more of the valence edge, in one made the lowest empty state another band's, and moved the d states' centre up by up to 0.4 eV and the anion's p down by up to 0.6 in the five where those were compared, while another choice of orbitals often changes a share by 10 to 60% of itself."}, "notes": ["Our DFT code projects the states on free atoms' orbitals, made orthogonal by Löwdin's method, and our own script averages over energy, so counts and shares are approximate.", "A shell's centre is the mean energy of the middle 80% of its filled states, over all its element's atoms, and its marks are the means around their 10% and 90% points. Its count includes its share of the bonds, so a formally empty shell has one too.", "What a shell has below the lowest energy that is counted, as in the 2s bands of N, O and F, is left out, so its count can be short.", "Energies are from the valence-band top, and states are counted down to −12 eV. A shell may have gaps between its marks, so its centre is a mean and needn't be a level. Weight in a distant band can pull a mark far out, and the centre too.", "The U lowers the filled states of the shell that it acts on and raises the empty ones, so these figures depend on its size.", "The shares of the highest filled and the lowest empty state are means over any states that are degenerate with them. Those within 0.3 eV can differ, since a flatter band nearby can outweigh that state.", "The rest of the states lies in shells that aren't named, such as most elements' outer s, or in no orbital, as between the atoms. Most metals' empty p shells aren't projected on, so their neighbours' counts and shares take in part of that weight.", "The remaining notes are on the crystal's structure and ground state.", "In our tests on five chlorides and bromides, the gap in r²SCAN with a U was up to 1.5 eV too narrow. We have tested no fluoride, whose gap may be several eV too narrow.", "r²SCAN+U can choose the wrong magnetic order, or give one to a crystal that really has none."], "caution": "The crystal's structure or ground state is in some doubt; see the notes after the results.", "values": {"filled_shells": {"Fe 3d": {"electrons_per_atom": 5.7, "centre_eV": -6.62, "lower_mark_eV": -9.1, "upper_mark_eV": -2.7}, "O 2p": {"electrons_per_atom": 3.9, "centre_eV": -6.02, "lower_mark_eV": -8.7, "upper_mark_eV": -1.5}, "F 2p": {"electrons_per_atom": 5.7, "centre_eV": -5.15, "lower_mark_eV": -7.5, "upper_mark_eV": -3.8}}, "shares_within_0.3_eV_of_the_valence_band_top_percent": {"Fe 3d": 77, "O 2p": 15, "F 2p": 4, "the rest": 4}, "shares_within_0.3_eV_of_the_conduction_band_bottom_percent": {"Fe 3d": 74, "O 2p": 20, "F 2p": 5, "the rest": 1}, "shares_of_the_highest_filled_state_percent": {"Fe 3d": 88, "F 2p": 5, "O 2p": 4, "the rest": 4}, "shares_of_the_lowest_empty_state_percent": {"O 2p": 96, "F 2p": 1, "the rest": 3}, "other_spins_edge_below_the_valence_band_top_eV": 1.11, "other_spins_edge_above_the_conduction_band_bottom_eV": 0.18, "top_and_bottom_have_opposite_spins": false}, "structure": {"cell": {"a": 7.536, "b": 11.192, "c": 5.508}, "sites": [["Fe", "4a", 0, 0, 0], ["Fe", "4c", 0.25, 0.25, 0.25], ["O", "8h", 0, 0.0345, 0.5872], ["F", "4e", 0, 0.25, 0.3627], ["F", "16j", 0.1804, 0.1254, 0.0262]], "relaxed_in": "r²SCAN+U (U = 2.5 eV on Fe)", "starting_structure": "a calculated one from the Alexandria database"}, "ground_state": {"method": "r²SCAN+U", "program": "our DFT code", "energy_above_hull_meV_per_atom": 147, "magnetic_order": "ferrimagnetic"}, "notes_on_the_results": {"notes": ["The remaining notes are on the crystal's structure and ground state.", "The crystal holds O₂ or O₃ units that are hardly reduced. They gain from oxygen's fitted energy without having reacted, so it looks more stable than it is.", "The electrons with a U may settle in several states, and this is the lowest that a search found in this cell."]}, "run_times": {"this_property": ["Our DFT code, r²SCAN+U single point with density of states (18 atoms, 7×7×7 k-mesh, 13×13×13 k-mesh for the density of states, spin-polarised): 1.8 min on 16 vCPUs (AMD EPYC)."]}}